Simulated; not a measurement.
{"formula": "BaN", "space_group": "C2/m", "property": "Bader charges", "method": {"name": "r²SCAN+rVV10, with Bader's analysis of the density", "program": "our DFT code", "known_error": "In our tests on over 100 crystals, our DFT code's and VASP's mean charges of an element differed by 0.01 e in the median, and by about 0.3 e at most, in perchlorates, where our DFT code's match a calculation with all the electrons."}, "notes": ["A Bader charge is not an oxidation state: in a salt it's usually smaller, and in an alloy it also counts how the atoms share the space.", "Our own script averages the atoms' charges, and gives any maximum of the density on a bond between two like atoms of a non-metal or metalloid to those atoms."], "caution": "Some of these results are doubtful; see the notes after them.", "values": {"mean_charges_e": null}, "structure": {"cell": {"a": 7.99, "b": 4.017, "c": 8.07, "beta": 114.69}, "sites": [["Ba", "4i", 0.2268, 0, 0.2018], ["N", "4i", 0.4481, 0, 0.045]], "relaxed_in": "r²SCAN+rVV10", "starting_structure": "a calculated one from the Alexandria database"}, "ground_state": {"method": "r²SCAN+rVV10", "program": "our DFT code", "energy_above_hull_meV_per_atom": 63, "magnetic_order": "ferromagnetic", "kind_of_order_is_decided_in_this_method": false}, "notes_on_the_results": {"notes": ["A run for this analysis departs from the ground state's: a moment differs by 0.31 μB. So one of the two isn't converged, or they are in different states. For that reason its figures, which follow, don't count as the crystal's values.", "Bader charges, in e, as each element's mean: Ba +0.99 and N −0.99.", "The atoms' regions have mean volumes, in Å³, of: Ba 42.4 and N 16.4.", "The remaining notes are on the crystal's structure and ground state.", "The crystal's relaxation began in space group P-1 with 4 atoms in the primitive cell, and ended within 0.03 Å of the higher symmetry of space group C2/m.", "Another structure of this formula, one built by analogy with a form of SrN, in space group C2/m too but with its atoms arranged differently, lies 41 meV per atom below the crystal.", "The magnetic order is undecided, since no order with opposed spins was tried. DFT often gives a metal weak moments that the real one lacks, so this one's may not be real."]}, "run_times": {"this_property": ["Our DFT code, r²SCAN+rVV10 single point with Bader charges (4 atoms, 2,016 k-points, spin-polarised): 8.9 min on 16 vCPUs (Intel Xeon)."]}}